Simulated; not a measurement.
{"formula": "AcAgHg2F8", "space_group": "I-4m2", "property": "relaxed structure and formation energy", "method": {"name": "r²SCAN", "program": "our DFT code", "known_error": "On oxides and halides in our tests, it missed measured formation enthalpies by 0.07 eV per atom and volumes by 1% on average."}, "notes": ["A learned potential took the relaxation's first steps, and DFT finished it. No distortion of lower symmetry was looked for, except any that an order of spins or orbitals brings, so the crystal may be unstable against one.", "The values with spin–orbit coupling rest on a further run, with no atom moved. All the others leave it out. In our tests on six compounds, our DFT code and VASP differed by 0.01 eV per atom on average in the coupling's effect on the formation energy.", "The hull is built from a list of measured and predicted phases of these elements, in the same method. Most of those were relaxed by a learned potential and then loosely by DFT, which in a few left the potential's cell as it was.", "In our tests the cohesive energies of 22 transition metals missed by 0.4 eV per atom on average, and a compound carries its elements' errors in proportion.", "A label such as Hg1 counts that element's sites, in the structure's order.", "Our list of phases has no other structure of this formula, so none was compared.", "Actinium has no stable isotope, so this crystal is radioactive.", "r²SCAN puts Cu's and Ag's filled d levels too high, so such a compound's gap is typically 1 to 2 eV too narrow, and can close.", "With spin–orbit coupling a gap in r²SCAN is usually too narrow, so it needn't be nearer the real one than the gap without."], "structure": {"cell": {"a": 5.744, "c": 11.277}, "sites": [["Ag", "2a", 0, 0, 0], ["Hg", "2b", 0, 0, 0.5], ["Hg", "2c", 0, 0.5, 0.25], ["Ac", "2d", 0, 0.5, 0.75], ["F", "16j", 0.2352, 0.2463, 0.3733]], "relaxed_in": "r²SCAN", "before_relaxation": {"source": "a calculated one from the Alexandria database", "space_group": "I-4m2", "cell": {"a": 5.824, "c": 11.48}, "sites": [["Ag", "2a", 0, 0, 0], ["Hg", "2b", 0, 0, 0.5], ["Hg", "2c", 0, 0.5, 0.25], ["Ac", "2d", 0, 0.5, 0.75], ["F", "16j", 0.2376, 0.2439, 0.3722]]}}, "values": {"formation_energy_eV_per_atom": -2.469, "energy_above_hull_meV_per_atom": 56, "cohesive_energy_eV_per_atom": 3.67, "band_gap_eV": 1.01, "gap_is_direct": false, "least_direct_gap_eV": 1.03, "density_g_per_cm3": 7.93, "volume_Å3_per_atom": 15.5, "magnetic_order": "none", "formation_energy_with_spin_orbit_eV_per_atom": -2.455, "band_gap_with_spin_orbit_eV": 0.87, "least_direct_gap_with_spin_orbit_eV": 0.88, "dimensions_of_bonding": 3, "is_polar": false, "nearest_neighbours_Å": {"Hg–F": 2.42, "Ac–F": 2.5, "Ag–F": 2.55}, "neighbours": {"Ag": "8 F at 2.55 Å [AgF₈ cube]", "Hg1": "8 F at 2.42 Å [HgF₈ cube]", "Hg2": "8 F at 2.43 Å [HgF₈ cube]", "Ac": "8 F at 2.50 Å [AcF₈ cube]", "F": "2 Hg at 2.42 and 2.43 Å, 1 Ac at 2.50 Å and 1 Ag at 2.55 Å"}, "lowest_mixture_of_other_formulas": [{"formula": "HgF2", "space_group": "Fm-3m", "share_of_atoms": 0.5, "formation_energy_eV_per_atom": -1.614, "structure_is_from": "the Materials Project"}, {"formula": "AcF3", "space_group": "P6_3cm", "share_of_atoms": 0.333, "formation_energy_eV_per_atom": -4.577, "structure_is_by_analogy": true}, {"formula": "AgF", "space_group": "P6_3/mmc", "share_of_atoms": 0.167, "formation_energy_eV_per_atom": -1.159, "structure_is_from": "our own calculations"}], "energy_above_that_mixture_meV_per_atom": 56}, "notes_on_the_results": {"notes": ["Through its 8 F, Ag shares edges with 8 Hg and 4 Ac. Through its 8 F, each Hg shares edges with 4 Ag, 4 Hg and 4 Ac. Through its 8 F, Ac shares edges with 4 Ag and 8 Hg.", "The formation energy is relative to fcc Ag, solid Hg, fcc Ac and F₂ molecules.", "The AgF in the mixture lies 20 meV per atom below a measured form, which is in space group Fm-3m (COD 9008598).", "No moments survive from a start with parallel spins.", "The band gap is indirect, from the zone-boundary point k = (0, 0, 1) to Γ. The least direct gap lies at Γ. Here k is in the reciprocal axes of the conventional cell."]}, "run_times": {"relaxation_and_ground_state": ["The learned potential PET-MAD, first guess at the structure, which DFT may not use (12 atoms): 13 s on 4 vCPUs (AMD EPYC).", "Our DFT code, r²SCAN single point, 2 runs (12 atoms): 14 s (32 k-points) and 37 s (75 k-points, spin-polarised) on 4 vCPUs (Intel Xeon).", "Our DFT code, r²SCAN relaxation (12 atoms, 5×5×5 k-mesh, 6 steps): 89 s on 4 vCPUs (Intel Xeon).", "Our DFT code, r²SCAN relaxation (12 atoms, 200 k-points, 2 steps): 14 s on 16 vCPUs (Intel Xeon).", "Our DFT code, r²SCAN single point with band energies, 2 runs (12 atoms, 75 k-points): 25 s (bands at 12 k-points) and 35 s (bands at 49 k-points) on 4 vCPUs (Intel Xeon).", "Our DFT code, r²SCAN+SOC single point with band energies (12 atoms, 32 k-points, bands at 10 k-points): 1.9 min on 4 vCPUs (Intel Xeon).", "Our DFT code, r²SCAN+SOC single point with band energies (12 atoms, 32 k-points, with a search for the band edges over many further k-points): 1.8 min on 16 vCPUs (Intel Xeon).", "Together these used 54 vCPU-minutes."]}}